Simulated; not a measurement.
{"defect": "interstitial H", "place": "4.3 Å into the amorphous HfO₂ from interface 1, monolayer WS₂ under amorphous HfO₂", "stack": "amorphous HfO₂ on monolayer WS₂", "series": ["interstitial H beside site 166 in a stack of amorphous HfO₂ on monolayer MoS₂, and in stacks of the same bonding, by the sheet's metal", "interstitial H in a stack of amorphous HfO₂ on monolayer WS₂, by its depth at interface 1, monolayer WS₂ under amorphous HfO₂"], "model": "The clean cell has 198 atoms and is 12.7 × 11.0 Å in the plane. It repeats 6 Å of monolayer WS₂ and 13 Å of amorphous HfO₂, with no vacuum. The periodic stack alternates unstrained monolayer WS₂ with amorphous HfO₂, whose outermost O atoms are 11 Å apart, across van der Waals gaps. One S atom has a weak bond of 2.9 Å to an exposed Hf. The oxide's faces have 2.9 hydroxyl groups per nm². The oxide was melted and quenched alone, between flat walls, on the learned potential NEP89, and then annealed on the learned potential PET-MAD, while a restraint kept the film from polarising along the normal. This one was chosen from 8 that r²SCAN+rVV10 relaxed, by their energies, gaps, built-in fields and odd coordinations. It was made with Mo, of which W then replaced all. r²SCAN+rVV10 aged it by keeping whichever of 294 local disturbances lowered it without ordering the glass further, and relaxed its atoms and its period. It is one model of many possible local structures.", "method": "Plane-wave PAW DFT in our DFT code, with waves that fade out about a cutoff of 510 eV and end at 561, the one k-point (¼, ¼, ¼) and 0.01 eV of Gaussian smearing. The meta-GGA r²SCAN and the screened hybrid HSE06 each relaxed all the atoms, at a fixed lattice. In this stack r²SCAN has rVV10 and HSE06 has D3(BJ), and the others have no dispersion. In the model that corrects for periodic images, the sheet has its bulk crystal's permittivities over one layer's spacing, and a further 0.6 Å of vacuum, with smoothed edges, parts it from the insulator on each side. That width was fitted to the far atoms' potentials in 58 charged states of such stacks with glasses, and in five with h-BN. The learned potential PET-MAD, which knows no charge, relaxed 70 starts near this site and proposed 26 forms. Rough neutral single points, and then the relaxed states' orbitals, suggested which charges could be stable with the Fermi level between about -1.3 and 3.7 eV on HSE06's scale below. No charge past ±4 was tried, nor past ±2 in a cell that differs from the clean one only by an O atom or an added H. r²SCAN relaxed the likeliest forms, and some that were built by rule, with the charge +1, 0 or −1. In each charge that it held, it also relaxed any new form among the lowest two that another learned potential found from those forms and 32 or more distortions. That search had two rounds, whose starts and forms are counted together, repeats included. The second had more and other distortions, and handed up to twice as many forms to r²SCAN. HSE06 relaxed the lowest of them and further starts, with the charge +1, 0 or −1. Each charge's lowest state was then solved again, in every functional, with a free spin and a search for lower electronic states. A charge counts only if it stays at the defect. Its periodic images are removed by this study's own solution of Komsa and Pasquarello's model, with a Gaussian charge and a fitted dipole between layers of calculated permittivity, lined up at the far atoms. As a check, HSE06 relaxed each state again in a cell of twice the area, without that search. A layer's band edges are calculated apart, in the same functional on a k-mesh, and lined up by the potential at its inner atoms. They are the bulk material's, and lack a thin layer's confinement, though a monolayer's are those of the lone sheet. A crystal's have r²SCAN's shift from spin–orbit coupling, which nothing else has, and a glass's lie in the tails of its bands. No energy has vibrations or temperature.", "known_errors": "Against 10 measured levels of dangling bonds at Si and SiC under SiO₂, HSE06 was 0.58 eV off on average (28% of the gap). That failed our check, as it did no better between like cases than predicting no change. On Si its +1/0 levels were on average 0.31 eV too low (28%), and its 0/−1 levels 0.13 eV too high (12%). On SiC those of a C adatom over a second-layer C, which may not be the measured centre, were 2.01 eV too high (62%). Against 46 measured levels of main-group defects in bulk crystals, placed in the middle of such stacks' channels, HSE06 gave a value for 43, and was 0.13 eV off on average (7% of the gap). That missed our marks, but beat predicting no change between like cases. Against 24 measured levels of transition metals placed likewise, HSE06 was 0.18 eV off on average (13% of the gap). That passed our check. Against 9 measured levels in insulators, which are less surely assigned, HSE06 gave a value for 7, and was 0.54 eV off on average (8% of the insulator's calculated gap), mostly too low. That missed our marks, but beat predicting no change between like cases. Against 36 measured valence offsets at insulators, HSE06 was 0.73 eV off on average (36% of their size), mostly too low. That missed our marks, but beat predicting no change between like cases. HSE06's isotropic hyperfine couplings were a median of 22% from 9 measured ones. That missed our marks, but beat predicting no change between like cases. A 4×4 k-mesh moved r²SCAN's formation energies of seven defects by up to 0.03 eV (about 1%) in a stack on Si that is 12 Å wide, and a Si vacancy's by 0.18 eV (about 5%) in one of 11 Å. The search for forms had one round unless the method says two, and it can miss a lower one, above all in a glass. After one round, a harder search put some charge over 0.1 eV lower in r²SCAN in 18 of 70 random defects, by 0.55 eV on average (19% of those formation energies) and up to 1.3. After two, a third round did so in 8 of 50 others, by 0.47 eV on average (23% of those formation energies) and up to 1.0. A state with fewer than two unpaired electrons had our DFT code's light search for lower electronic states, and its standard one lowered none of 180 such states. In 139 defects, VASP's r²SCAN levels on the same structures differed by 0.02 eV on average (0.8% of the first layer's HSE06 gap).", "notes": ["The defect may have further levels in its own layer's wider gap, since a charge whose orbital lies in the bands of monolayer WS₂ can't be kept on it here.", "In charge −1 it lies 2.6 Å into the amorphous HfO₂ from interface 1, monolayer WS₂ under amorphous HfO₂.", "At a level outside the gap of monolayer WS₂, one of the two charges would in time give its carrier to those bands. It stays at the defect here, since this thin cell's gap is wider or its own atoms hold it."], "conventions": "Edges, levels and orbitals count from each functional's own valence edge of monolayer WS₂, where that layer comes nearest to the defect. A formation energy has the Fermi level there, and exchanges atoms with H₂ molecules. Atoms keep their numbers in the clean stack. The near atoms' places count from the defect's centre, with z across the layers. Each is at its periodic image nearest that, so a bond may cross the cell's edge. An IAO charge is an atom's charge in our DFT code's intrinsic atomic orbitals. A distortion leaves out any shift of the whole sheet against the film.", "band_edges_eV": {"HSE06": {"monolayer WS₂": {"valence": 0.0, "conduction": 2.07}, "amorphous HfO₂": {"valence": -1.29, "conduction": 4.27}}, "HISS": {"monolayer WS₂": {"valence": 0.0, "conduction": 2.15}, "amorphous HfO₂": {"valence": -1.74, "conduction": 4.62}}, "TASK": {"monolayer WS₂": {"valence": 0.0, "conduction": 1.78}, "amorphous HfO₂": {"valence": -0.74, "conduction": 4.58}}, "r²SCAN": {"monolayer WS₂": {"valence": 0.0, "conduction": 1.71}, "amorphous HfO₂": {"valence": -0.81, "conduction": 3.6}}}, "lowest held charges as the Fermi level rises through the gap of monolayer WS₂": {"HSE06": ["+1"], "HISS": ["+1"], "TASK": ["+1"], "r²SCAN": ["+1"]}, "charge_transition_levels": [{"charges": "+1/0", "eV": {"HSE06": 4.37, "HISS": 4.62, "TASK": 4.31, "r²SCAN": 3.79}, "against monolayer WS₂": {"over the conduction edge": ["HSE06", "HISS", "TASK", "r²SCAN"]}, "in_HSE06": {"both_charges_can_be_the_lowest": false, "note": "The two charges differ in their bonds, so the distortion and any relaxation energy include that rebonding, which may have a barrier.", "from the edges of monolayer WS₂, eV": {"over_valence": 4.37, "under_conduction": -2.3}, "from the edges of amorphous HfO₂, eV": {"over_valence": 5.66, "under_conduction": -0.1}, "at the fixed atoms of charge 0": {"vertical_level_eV": -0.22, "relaxation_energy_eV": 4.59}, "eV in a cell of twice the area": 4.37}}, {"charges": "+1/−1", "eV": {"HSE06": 2.36, "HISS": 2.5, "TASK": 2.27, "r²SCAN": 1.99}, "against monolayer WS₂": {"over the conduction edge": ["HSE06", "HISS", "TASK", "r²SCAN"]}, "in_HSE06": {"both_charges_can_be_the_lowest": true, "note": "The two charges differ in their bonds, so the distortion and any relaxation energy include that rebonding, which may have a barrier.", "from the edges of monolayer WS₂, eV": {"over_valence": 2.36, "under_conduction": -0.29}, "from the edges of amorphous HfO₂, eV": {"over_valence": 3.65, "under_conduction": 1.91}, "eV in a cell of twice the area": 2.36}}, {"charges": "0/−1", "eV": {"HSE06": 0.35, "HISS": 0.38, "TASK": 0.24, "r²SCAN": 0.2}, "against monolayer WS₂": {"in the gap": ["HSE06", "HISS", "TASK", "r²SCAN"]}, "in_HSE06": {"both_charges_can_be_the_lowest": false, "mass_weighted_distortion_angstrom_root_u": 8.6, "note": "The two charges differ in their bonds, so the distortion and any relaxation energy include that rebonding, which may have a barrier.", "from the edges of monolayer WS₂, eV": {"over_valence": 0.35, "under_conduction": 1.72}, "from the edges of amorphous HfO₂, eV": {"over_valence": 1.64, "under_conduction": 3.92}, "eV in a cell of twice the area": 0.35}}], "U = E(q+1) + E(q−1) − 2E(q), in eV, by q": {"0": {"HSE06": -4.02, "HISS": -4.24, "TASK": -4.07, "r²SCAN": -3.59}}, "charge_states": [{"charge": "+1", "formation_energy_eV": {"HSE06": -1.81, "HISS": -1.85, "r²SCAN": -1.33}, "in_HSE06": {"net_spin_moment_mu_B": 0, "atoms": [{"atom": "H199", "bonds_angstrom": {"O143": 1.014, "Hf67": 2.267}, "bond_angles_degrees": [77.8], "iao_charge": 0.36}], "new_bonds_angstrom": {"Hf67–H199": 2.27, "O143–H199": 1.01}, "largest_move_of_a_host_atom_angstrom": {"within 5 Å": 0.23, "beyond": 0.1}, "included_correction_for_periodic_images_eV": 0.05, "near_atoms_angstrom": {"H199": [-0.16, 1.38, -0.52], "O132": [-1.31, 1.04, 0.22], "O166": [1.38, -1.01, -1.17], "O143": [0.7, 1.91, -0.57], "O153": [-0.34, -1.41, 1.75], "Hf83": [1.47, -1.64, 0.73], "Hf56": [-2.1, -0.63, 0.91], "O126": [-1.93, -1.43, -1.0], "O108": [2.14, 0.08, 1.69], "Hf75": [1.42, 0.65, -2.26], "Hf67": [-0.22, 2.58, 1.4], "O128": [-0.33, 0.41, -3.12], "O175": [-0.09, 1.35, 2.98], "O148": [0.71, -3.41, -0.13], "O95": [3.21, 1.06, -0.86], "Hf70": [-1.68, -0.96, -2.9], "Hf59": [-2.82, 2.25, -0.78]}}, "change of HSE06's formation energy in a cell of twice the area, eV": 0.01, "higher_forms_without_the_electronic_search": {"HSE06": [{"eV_higher": 0.09, "net_spin_moment_mu_B": 0, "new_bonds_angstrom": {"O148–H199": 0.98}}], "r²SCAN": [{"eV_higher": 0.04, "net_spin_moment_mu_B": 0, "new_bonds_angstrom": {"O148–H199": 0.99}}, {"eV_higher": 0.17, "net_spin_moment_mu_B": 0, "new_bonds_angstrom": {"O166–H199": 1.0}}, {"eV_higher": 0.2, "net_spin_moment_mu_B": 0, "new_bonds_angstrom": {"O166–H199": 0.98}, "broken_bonds_angstrom": {"Hf69–O166": 3.19}}]}}, {"charge": "0", "formation_energy_eV": {"HSE06": 2.56, "HISS": 2.77, "r²SCAN": 2.46}, "in_HSE06": {"net_spin_moment_mu_B": 1, "atoms": [{"atom": "H199", "bonds_angstrom": {"Hf83": 2.268}, "iao_charge": 0.0}], "new_bonds_angstrom": {"Hf83–H199": 2.27}, "largest_move_of_a_host_atom_angstrom": {"within 5 Å": 0.2, "beyond": 0.07}, "hirshfeld_spins": {"H199": 0.36, "O132": 0.19, "Hf83": 0.11, "O166": 0.08}, "hyperfine_couplings_MHz": [{"atom": "H199", "isotope": "H-1", "isotropic": 998.2, "principal_values": [991.6, 996.9, 1006.0]}, {"atom": "O132", "isotope": "O-17", "isotropic": -115.6, "principal_values": [-180.8, -83.2, -82.8]}, {"atom": "O166", "isotope": "O-17", "isotropic": -31.7, "principal_values": [-59.3, -18.0, -17.8]}, {"atom": "O153", "isotope": "O-17", "isotropic": -19.1, "principal_values": [-36.0, -10.7, -10.7]}], "localised_orbitals": [{"eV": -0.18, "spin": "up", "filling": 1.0, "share_on_the_near_atoms": 0.76, "largest_shares": {"H199": 0.34, "O132": 0.18, "O166": 0.09, "O153": 0.05}}, {"eV": 2.73, "spin": "down", "filling": 0.0, "share_on_the_near_atoms": 0.81, "largest_shares": {"H199": 0.4, "O132": 0.13, "O166": 0.07, "Hf83": 0.06}}], "included_correction_for_periodic_images_eV": 0.0, "near_atoms_angstrom": {"H199": [0.0, 0.0, 0.0], "O132": [-1.33, 1.02, 0.21], "O166": [1.42, -1.17, -1.28], "Hf83": [1.42, -1.63, 0.69], "O143": [0.79, 2.08, -0.54], "Hf56": [-2.09, -0.66, 0.92], "O153": [-0.37, -1.49, 1.82], "Hf75": [1.33, 0.67, -2.07], "O126": [-1.95, -1.46, -0.99], "O108": [2.11, 0.08, 1.68], "Hf67": [-0.19, 2.52, 1.24], "O128": [-0.35, 0.38, -3.05], "O175": [-0.08, 1.37, 2.94], "O95": [3.2, 1.02, -0.81], "Hf70": [-1.7, -0.98, -2.89], "O148": [0.69, -3.43, -0.13], "Hf59": [-2.8, 2.24, -0.83]}}, "change of HSE06's formation energy in a cell of twice the area, eV": 0.0}, {"charge": "−1", "formation_energy_eV": {"HSE06": 2.91, "HISS": 3.15, "r²SCAN": 2.66}, "in_HSE06": {"net_spin_moment_mu_B": 0, "atoms": [{"atom": "H199", "bonds_angstrom": {"Hf59": 1.886, "Hf70": 1.921}, "bond_angles_degrees": [168.6], "iao_charge": -0.32}, {"atom": "Hf59", "bonds_angstrom": {"H199": 1.886, "O99": 1.982, "O113": 2.084, "O120": 2.108, "O167": 2.112, "O132": 2.205, "O180": 2.613}, "iao_charge": 1.46, "iao_charge_in_the_clean_stack": 1.55}, {"atom": "O155", "bonds_angstrom": {"H191": 0.963, "Hf53": 2.141, "Hf70": 2.527}, "bond_angles_degrees": [106.5, 110.6, 129.6], "iao_charge": -0.84, "iao_charge_in_the_clean_stack": -0.85}], "new_bonds_angstrom": {"Hf59–H199": 1.89, "Hf70–H199": 1.92}, "broken_bonds_angstrom": {"Hf59–O155": 3.52}, "largest_move_of_a_host_atom_angstrom": {"within 5 Å": 1.08, "beyond": 0.16}, "included_correction_for_periodic_images_eV": 0.05, "near_atoms_angstrom": {"O132": [-1.2, 1.04, 0.33], "O166": [1.35, -0.98, -1.12], "Hf83": [1.47, -1.6, 0.76], "O153": [-0.32, -1.4, 1.81], "Hf56": [-2.06, -0.6, 0.91], "O143": [0.86, 2.12, -0.55], "Hf75": [1.24, 0.71, -2.15], "O126": [-1.93, -1.51, -0.93], "O108": [2.14, 0.12, 1.71], "Hf67": [-0.11, 2.53, 1.26], "H199": [-2.45, 0.66, -1.73], "O128": [-0.38, 0.36, -3.17], "O175": [-0.02, 1.41, 3.0], "O148": [0.7, -3.35, -0.1], "Hf70": [-1.9, -0.82, -2.82], "O95": [3.28, 1.03, -0.83], "Hf59": [-2.66, 2.27, -0.76], "O99": [-1.32, 2.94, -2.06], "O180": [-3.81, 0.46, 0.73], "O113": [-2.06, 3.21, 1.0], "O155": [-4.17, 0.24, -3.21], "O120": [-4.76, 2.08, -0.93], "O167": [-3.28, 4.28, -0.96], "H191": [-4.01, 1.07, -3.66], "Hf53": [-5.83, 0.41, -1.87]}}, "change of HSE06's formation energy in a cell of twice the area, eV": 0.01, "higher_forms_without_the_electronic_search": {"r²SCAN": [{"eV_higher": 0.26, "net_spin_moment_mu_B": 0, "new_bonds_angstrom": {"Hf58–O159": 2.54, "Hf60–H199": 1.91, "Hf70–H199": 2.13}, "broken_bonds_angstrom": {"S30–Hf70": 3.39, "Hf60–O137": 3.78, "Hf70–O155": 3.51}}, {"eV_higher": 0.42, "net_spin_moment_mu_B": 0, "new_bonds_angstrom": {"Hf58–O159": 2.47, "Hf70–H199": 1.88, "Hf75–H199": 1.94}}, {"eV_higher": 0.53, "net_spin_moment_mu_B": 0, "new_bonds_angstrom": {"Hf58–O159": 2.52, "Hf70–H199": 1.83, "Hf89–H199": 1.9}, "broken_bonds_angstrom": {"Hf70–O155": 3.53}}, {"eV_higher": 0.64, "net_spin_moment_mu_B": 0, "new_bonds_angstrom": {"Hf69–O95": 2.24, "Hf69–H199": 1.97, "Hf77–O160": 2.27, "Hf89–H199": 2.11, "Hf92–O145": 2.48}, "broken_bonds_angstrom": {"Hf69–O190": 3.89, "Hf75–O95": 2.99, "Hf89–O161": 2.98, "Hf92–O174": 3.15}}]}}], "agreement_of_the_functionals": {"formation_energies_of_one_sign": "3 of 3"}, "run_times": ["r²SCAN relaxation in our DFT code, 30 runs (198 to 199 atoms): 143 to 4,896 s each on 16 vCPUs (AMD EPYC, Intel Xeon, Intel Xeon 6975P-C).", "search of the defect's forms with the learned potential PET-MAD, 2 runs (199 atoms): 403 to 437 s each on 16 vCPUs (AMD EPYC).", "r²SCAN single point with a search for lower states in our DFT code, 4 runs (198 to 199 atoms): 210 to 351 s each on 16 vCPUs (AMD EPYC).", "r²SCAN rough single points on the proposed forms in our DFT code, 5 runs (199 atoms): 48 to 434 s each on 16 vCPUs (AMD EPYC, Intel Xeon).", "relaxations with a learned potential, and not DFT, 6 runs (199 atoms): 5 to 22 s each on one shared H100.", "HSE06 relaxation in our DFT code, 4 runs (198 to 199 atoms): 637 to 1,190 s each on 16 vCPUs (AMD EPYC).", "HSE06 single point with a search for lower states in our DFT code (198 atoms): 57 s on one H200.", "HSE06 relaxation in our DFT code (199 atoms): 1,695 s on 32 vCPUs (Intel Xeon).", "HSE06 single point with a search for lower states in our DFT code, 4 runs (199 atoms): 827 to 7,744 s each on 32 vCPUs (AMD EPYC, Intel Xeon).", "HISS single point with a search for lower states in our DFT code, 3 runs (199 atoms): 1,113 to 3,173 s each on 32 vCPUs (AMD EPYC, Intel Xeon).", "HISS single point with a search for lower states in our DFT code (198 atoms): 91 s on one H100.", "TASK single point with a search for lower states in our DFT code, 4 runs (198 to 199 atoms): 384 to 977 s each on 16 vCPUs (AMD EPYC, Intel Xeon, Intel Xeon 6975P-C).", "HSE06 relaxation in our DFT code (396 atoms): 54 s on one H200.", "HSE06 relaxation in our DFT code, 3 runs (397 atoms): 63 to 120 s each on one H100."]}